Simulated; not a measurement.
{"formula": "CsGaSe3", "space_group": "P2_1/c", "property": "point defect", "of": {"defect": "P on Se's site", "site": ["Se", "4e", 0.0508, 0.6757, 0.8632]}, "method": {"name": "HSE06 supercell at one k-point, with the atoms held where r²SCAN+rVV10 left them after a search in PBEsol, and corrected for its size", "program": "VASP 6.6.1, with our DFT code for the band gap and the permittivities, and pydefect 0.10.1 for the correction"}, "notes": ["Only the nearest neighbours are listed, so longer bonds may be left out.", "The remaining notes are on the crystal's structure and ground state.", "The gap in r²SCAN+rVV10 is typically 20 to 30% too narrow, by our tests."], "caution": "Some of these results are doubtful; see the notes after them.", "structure": {"cell": {"a": 7.633, "b": 12.934, "c": 6.677, "beta": 105.87}, "sites": [["Cs", "4e", 0.2432, 0.0803, 0.2081], ["Ga", "4e", 0.321, 0.7268, 0.3588], ["Se", "4e", 0.0508, 0.6757, 0.8632], ["Se", "4e", 0.2112, 0.5747, 0.153], ["Se", "4e", 0.5025, 0.6702, 0.6908]], "relaxed_in": "r²SCAN+rVV10", "starting_structure": "a measured one from the Crystallography Open Database"}, "values": {"host_band_gap_eV": 2.73, "stable_charges": [1, -1], "further_charges_may_be_stable": true, "transition_levels": [{"charges": "+1/-1", "above_valence_band_eV": 0.89, "below_conduction_band_eV": 1.84}]}, "ground_state": {"method": "r²SCAN+rVV10", "program": "our DFT code", "energy_above_hull_meV_per_atom": 5, "magnetic_order": "none"}, "notes_on_the_results": {"notes": ["Charges from +1 to −1 were calculated, in a supercell of 60 atoms whose images lie 11.4 Å apart. There, at one mean-value k-point, away from Γ, VASP relaxed eleven defect structures with PBEsol, and then, with r²SCAN+rVV10, the best at each charge that the defect held. A relaxation stops, often at its first step in the second functional, once it is predicted to gain under 4 meV more in the first or 8 meV in the second, and that gain is counted. One that runs out of steps may have up to 50 meV left. The size correction (after Kumagai and Oba) uses a static permittivity of 6.8 to 10.6 by axis. Of three sites it is on the one that is lowest at a charge of −1, by 0.72 and 1.20 eV in PBEsol. Its other charges were started only there, and on another site its levels may differ.", "VASP then ran HSE06 on three of the defect's structures and on the perfect cell, with the atoms held. Those are the states that were stable in r²SCAN or might become so, and the hybrid hasn't tested any other charge. The valence-band top is the perfect cell's highest level, moved by r²SCAN's step from its k-point to the true top, and the gap of 2.7 eV is HSE06's by our DFT code.", "As the Fermi level rises through the gap, the defect's charge goes from +1 to −1. (+1/−1) lies 0.89 eV above the valence-band top and 1.84 eV below the conduction-band bottom. It takes more than one electron at once, but there the charge 0 lies 0.03 eV higher, so near that a negative U isn't shown.", "Counting from the valence-band top, the study from r²SCAN+rVV10's energies, in the same gap, has (+1/0) at 0.74 eV; (0/−1) at 0.84 eV.", "At a charge of −1, it has 2 Se at 2.29 to 2.36 Å and 1 Ga at 2.37 Å, where Se had 1 Se at 2.38 Å and 1 Ga at 2.42 Å, and lies 0.6 Å off the site, and one Se atom has moved 0.9 Å towards the defect's site. At a charge of +1, it has 2 Se at 2.25 to 2.46 Å and 1 Ga at 2.30 Å, where Se had 1 Se at 2.38 Å and 1 Ga at 2.42 Å, and lies 0.9 Å off the site.", "HSE06 often makes so wide a gap too narrow, by a few tenths of an eV or, in the widest, by over 2 eV, so levels may lie further from one edge or both than is given, and one just inside the true gap may be missed."], "on_the_method": {"known_error": "Only two deep acceptors' levels were checked, which were 0.06 and 0.13 eV deeper than measured."}}, "run_times": {"this_property": ["Our DFT code, r²SCAN single point (20 atoms, 20 k-points): 20 s on 4 vCPUs (AMD EPYC).", "Our DFT code, r²SCAN single point (20 atoms, 60 k-points): 9 s on 16 vCPUs (AMD EPYC).", "Our DFT code, r²SCAN single point with band energies, 4 runs (20 atoms): from 15 s (20 k-points, bands at 27 k-points) to 37 s (40 k-points, bands at 4 k-points) on 16 vCPUs, summing to 91 s.", "Our DFT code, HSE06 single point with band energies (20 atoms, 18 k-points, bands at 3 k-points): 3.3 min on 32 vCPUs (Intel Xeon).", "Our DFT code, r²SCAN DFPT Γ-point phonons, permittivity and Born charges with their ground state (20 atoms, 32 k-points, further k-points of its own for the field's response): 3.2 min on 16 vCPUs (Intel Xeon).", "pydefect, finite-size charge corrections, 12 runs: 2 to 3 s each on 4 vCPUs, summing to 29 s.", "Its runs, timed or not, include those on the perfect crystal, and the semilocal search for the defect's structures."]}}